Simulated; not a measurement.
{"formula": "LuCmSe3", "space_group": "Cmcm", "property": "electric field gradients and quadrupole couplings", "method": {"name": "r²SCAN+rVV10", "program": "dft", "known_error": "In our tests on 74 crystals, none a known magnet or with a U, 83 quadrupole couplings lay typically 10% from the measured ones, but small ones can be far off, and in four salts with nearly degenerate d orbitals Fe's Mössbauer splittings were mostly 1.6 to 3 times too large."}, "notes": ["The gradients are for atoms at rest. Vzz is the tensor's principal value of largest size. A coupling is the size of eQVzz/h, for the isotope's tabulated quadrupole moment Q (Stone, IAEA, INDC(NDS)-0833, 2021). A site's number counts its element's sites in the structure's order.", "Spin–orbit coupling is left out, which can move the gradients at and beside Lu and Cm. In our tests it moved some heavy elements' by next to nothing, and Bi's in Bi₂Se₃ by over half.", "The gradients are those of the magnetic state, whose order, uneven filling of the orbitals or slight distortion can give a site a gradient or an asymmetry that the structure's symmetry forbids. Where it makes a site's atoms differ, the largest is given. An NQR line leaves out the hyperfine field of that order, which would split it.", "The remaining notes are on the crystal's structure and ground state.", "Nearly all the compounds of Cm from which the hull is built are copies of like elements' compounds, so a missing competing phase is likelier than usual.", "r²SCAN+rVV10 can choose the wrong magnetic order, or give one to a crystal that really has none."], "caution": "The crystal's structure or ground state is in some doubt; see the notes after the results.", "values": {"sites": {"Lu": {"Vzz_1e21_V_per_m2": -7.03, "asymmetry": 0.16, "Vzz_axis": "towards a neighbouring Se", "isotope": "175Lu", "quadrupole_coupling_size_MHz": 593, "highest_NQR_line_MHz": 127}, "Cm": {"Vzz_1e21_V_per_m2": null}, "Se1": {"Vzz_1e21_V_per_m2": 4.26, "asymmetry": 0.32}, "Se2": {"Vzz_1e21_V_per_m2": -4.78, "asymmetry": 0.11}}}, "structure": {"cell": {"a": 3.962, "b": 12.946, "c": 9.858}, "sites": [["Lu", "4a", 0, 0, 0], ["Cm", "4c", 0, 0.2508, 0.25], ["Se", "4c", 0, 0.9118, 0.25], ["Se", "8f", 0, 0.3558, 0.5639]], "relaxed_in": "r²SCAN+rVV10", "starting_structure": "a guess, made by putting other elements into another crystal's structure, with its cell estimated from like compounds, by learned potentials and a fit to DFT's volumes"}, "ground_state": {"method": "r²SCAN+rVV10", "program": "dft", "energy_above_hull_meV_per_atom": 0, "magnetic_order": "antiferromagnetic", "kind_of_order_is_decided_in_this_method": false}, "notes_on_the_results": {"notes": ["In 10²¹ V/m², Vzz comes out as −20.1 (asymmetry 0.79) at Cm. That isn't given as a value, since the f shell may be partly filled, and this calculation can't be relied on for which of its orbitals are filled.", "The remaining notes are on the crystal's structure and ground state.", "The magnetic order is undecided, since the lowest states are too close to rank with confidence.", "The gap depends on the order: in r²SCAN+rVV10 and on the same k-points, another state, with a net moment of 7.0 μB per formula unit, has a gap that is 0.09 eV narrower.", "The ground state's band edges weren't searched for again with spin–orbit coupling, so its gap with that may be too wide.", "At its size, the gap in r²SCAN+rVV10 is typically 20 to 40% too narrow, by our tests, and can be under half the real one."]}, "run_times": {"this_property": ["r²SCAN+rVV10 single point with electric field gradients (20 atoms, 80 k-points, spin-polarised): 88 s on 16 vCPUs (Intel Xeon)."]}}